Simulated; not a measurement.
{"formula": "Ti9W4Co", "space_group": "P6_3/mmc", "property": "plasma frequency and Fermi velocity", "method": {"name": "r²SCAN", "program": "The DFT code and BoltzTraP2 26.3.1", "known_error": "In our tests on 28 metals, its plasma frequencies missed the measured ones by 13% in the median and were mostly too high, most of all in the magnets Fe and FeSn, at 1.7 and 2.6 times the measured."}, "notes": ["BoltzTraP2 interpolated the bands from 624 irreducible k-points. The sums over the Fermi surface are at 300 K, without spin–orbit coupling. The plasma frequency is Drude's, unscreened. All electrons are taken to have one mean free path λ, which isn't calculated. Correlations that make electrons heavier are left out.", "The remaining notes are on the crystal's structure and ground state.", "r²SCAN puts the magnetic metals Cr, Fe and Co too low in energy beside many of their compounds, so one that has been made can seem unstable, most of all where that element is among its competing phases."], "values": {"plasma_frequency_eV": 1.94, "rms_fermi_velocity_1e5_m_per_s": 1.52, "resistivity_times_mean_free_path_1e-16_ohm_m2": 21.8, "lowest_plasma_frequency_eV": 1.51, "highest_plasma_frequency_eV": 2.6, "resistivity_times_mean_free_path_along_best_axis_1e-16_ohm_m2": 12.8, "resistivity_times_mean_free_path_along_worst_axis_1e-16_ohm_m2": 33.4}, "structure": {"cell": {"a": 8.211, "c": 8.087}, "sites": [["Ti", "6h", 0.54, 0.08, 0.25], ["Ti", "12k", 0.2037, 0.4074, 0.0604], ["W", "2a", 0, 0, 0], ["W", "6h", 0.883, 0.766, 0.25], ["Co", "2c", "1/3", "2/3", 0.25]], "relaxed_in": "r²SCAN", "starting_structure": "a guess, made by putting other elements into a known structure and scaling its cell"}, "ground_state": {"method": "r²SCAN", "program": "dft", "energy_above_hull_meV_per_atom": 70, "magnetic_order": "none"}, "notes_on_the_results": {"notes": ["The plasma frequency is 1.51 eV in the ab plane and 2.60 along c, with a root mean square of 1.94. On their own k-mesh, these sums have 1.05 states per eV and atom at the Fermi level.", "The resistivity times λ is 33.4 × 10⁻¹⁶ Ω m² in the ab plane and 12.8 along c, with a harmonic mean of 21.8."]}, "run_times": {"this_property": ["r²SCAN single point with band energies, 10 runs (28 atoms, 5×5×5 k-mesh): from 37 s (bands at 28 k-points) to 2.5 min (bands at 320 k-points) on 16 vCPUs (Intel Xeon), summing to 15 min.", "BoltzTraP2, band interpolation and Boltzmann transport, 5 runs (28 atoms): from 3 s (17 bands, 270 irreducible k-points) to 8 s (17 bands, 624 irreducible k-points) on 4 vCPUs (AMD EPYC), summing to 28 s.", "Together these used 4.0 vCPU-hours."]}}